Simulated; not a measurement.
{"formula": "CoCrO3", "space_group": "R-3", "property": "magnetic ordering temperature, exchange couplings and magnons", "method": {"name": "r²SCAN linear response, with a classical Monte Carlo", "program": "The DFT code and UppASD 6.0.2", "known_error": "On insulators it came within a fifth of the measured ordering temperature for 10 of 16 in our first test, but within a quarter for only 3 of 11 in a second, where it gave 0.5 to 5 times the measured one."}, "notes": ["The spins are turned slightly, with all the electrons free to relax, and the energy is mapped on E = −Σ J e·e over pairs of unit vectors, so a positive J favours parallel spins.", "The magnons are from linear spin-wave theory without anisotropy.", "The response is on a k-mesh of 216 points, with 112 empty bands and a smearing of 0.05 eV.", "The response leaves out the U with which the crystal was relaxed.", "The Curie–Weiss temperature is much rougher than an ordering temperature, and can have the wrong sign where couplings compete.", "A coupling's neighbours are the number of such pairs that an atom of its first site has, on average.", "With the same couplings, quantum spins S would have mean-field and Curie–Weiss temperatures (S + 1)/S times as large as these classical ones.", "For Cr, Mn, Fe and Ni, r²SCAN's couplings are about 1.1 to 1.7 times too strong (judging by Alaei et al., arXiv:2504.15764). Classical spins order too low, which partly hides that in the temperature.", "The remaining notes are on the crystal's structure and ground state.", "In our tests on oxides, the gap in r²SCAN with a U missed measured ones by 0.5 eV on average, and was about as often too wide as too narrow.", "r²SCAN+U can choose the wrong magnetic order, or give one to a crystal that really has none."], "structure": {"cell": {"a": 4.857, "c": 13.378}, "sites": [["Co", "6c", 0, 0, 0.1559], ["Cr", "6c", 0, 0, 0.3501], ["O", "18f", 0.007, 0.3087, 0.7523]], "relaxed_in": "r²SCAN+U (U = 2.3 eV on Co and 1 eV on Cr)", "starting_structure": "a calculated one from the Open Quantum Materials Database"}, "values": {"neel_temperature_K": 274, "mean_field_temperature_K": 394, "curie_weiss_temperature_K": -308, "model_keeps_the_order": true, "magnon_bandwidth_meV": 71, "fastest_magnon_speed_km_per_s": 23, "mean_spins_with_what_they_induce_μB": {"Cr": 2.9}, "chief_couplings": [{"pair": "Cr–Cr", "distance_Å": 2.84, "neighbours": 3, "spins": "opposed", "J_meV": -26.5}, {"pair": "Cr–Cr", "distance_Å": 4.01, "neighbours": 1, "spins": "opposed", "J_meV": 0.47}, {"pair": "Cr–Cr", "distance_Å": 4.86, "neighbours": 6, "spins": "parallel", "J_meV": 0.6}, {"pair": "Cr–Cr", "distance_Å": 5.27, "neighbours": 6, "spins": "parallel", "J_meV": 1.0}, {"pair": "Cr–Cr", "distance_Å": 6.3, "neighbours": 3, "spins": "opposed", "J_meV": -4.2}, {"pair": "Cr–Cr", "distance_Å": 6.3, "neighbours": 3, "spins": "opposed", "J_meV": 0.2}]}, "ground_state": {"method": "r²SCAN+U", "program": "dft", "energy_above_hull_meV_per_atom": 61, "magnetic_order": "antiferromagnetic"}, "notes_on_the_results": {"notes": ["In this calculation it is an insulator.", "All of one atom's couplings add up to: Cr +102 meV. In such a sum each counts as positive where it favours this order. The model fades them out between 7 and 14 Å, and each sum is of the faded ones, though the chief couplings are given whole. In the model, parallel spins lie 91 meV per spin above this order, with the structure held.", "In the model this order is stable against every small turn, so no spiral, canting or other order lies lower."]}, "run_times": {"this_property": ["r²SCAN single point (10 atoms, 196 k-points, spin-polarised, light settings): 21 s on 4 vCPUs (AMD EPYC).", "r²SCAN single point with exchange couplings (10 atoms, 6×6×6 k-mesh, spin-polarised): 3.0 min on 16 vCPUs (AMD EPYC).", "UppASD, classical Heisenberg Monte Carlo temperature scan with the model's ground state and spin waves (2 spins and 247 couplings per cell, supercells of some thousands of spins): 33 s on 16 vCPUs (AMD EPYC).", "Together these used 58 vCPU-minutes."]}}